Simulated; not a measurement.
{"formula": "LaIrPtSn2", "space_group": "P4/nmm", "property": "plasma frequency and Fermi velocity", "method": {"name": "r²SCAN", "program": "The DFT code and BoltzTraP2 26.3.1", "known_error": "In our tests on 28 metals, its plasma frequencies missed the measured ones by 13% in the median and were mostly too high, most of all in the magnets Fe and FeSn, at 1.7 and 2.6 times the measured."}, "notes": ["BoltzTraP2 interpolated the bands from 228 irreducible k-points. The sums over the Fermi surface are at 300 K, without spin–orbit coupling. The plasma frequency is Drude's, unscreened. All electrons are taken to have one mean free path λ, which isn't calculated. Correlations that make electrons heavier are left out."], "caution": "The crystal's structure or ground state is in some doubt; see the notes after the results.", "values": {"plasma_frequency_eV": 4.36, "rms_fermi_velocity_1e5_m_per_s": 5.52, "resistivity_times_mean_free_path_1e-16_ohm_m2": 14.7, "lowest_plasma_frequency_eV": 2.58, "highest_plasma_frequency_eV": 5.02, "resistivity_times_mean_free_path_along_best_axis_1e-16_ohm_m2": 11.2, "resistivity_times_mean_free_path_along_worst_axis_1e-16_ohm_m2": 38.7}, "structure": {"origin_choice": 2, "cell": {"a": 4.617, "c": 10.533}, "sites": [["La", "2c", 0.25, 0.25, 0.2504], ["Ir", "2c", 0.25, 0.25, 0.6273], ["Pt", "2a", 0.75, 0.25, 0], ["Sn", "2b", 0.75, 0.25, 0.5], ["Sn", "2c", 0.25, 0.25, 0.8714]], "relaxed_in": "r²SCAN", "starting_structure": "a calculated one from the Open Quantum Materials Database"}, "ground_state": {"method": "r²SCAN", "program": "dft", "energy_above_hull_meV_per_atom": 23, "magnetic_order": "none"}, "notes_on_the_results": {"notes": ["The plasma frequency is 5.02 eV in the ab plane and 2.58 along c, with a root mean square of 4.36. On their own k-mesh, these sums have 0.54 states per eV and atom at the Fermi level.", "The resistivity times λ is 11.2 × 10⁻¹⁶ Ω m² in the ab plane and 38.7 along c, with a harmonic mean of 14.7.", "The remaining notes are on the crystal's structure and ground state.", "The crystal lies 23 meV per atom above another structure of this formula, one from our own calculations in space group P4/nmm too but with its atoms arranged differently."]}, "run_times": {"this_property": ["r²SCAN single point with band energies (10 atoms, 196 k-points, bands at 40 k-points): 19 s on 4 vCPUs (AMD EPYC).", "r²SCAN single point with band energies, 4 runs (10 atoms, 196 k-points): from 9 s (bands at 105 k-points) to 19 s (bands at 320 k-points) on 16 vCPUs (AMD EPYC), summing to 59 s.", "BoltzTraP2, band interpolation and Boltzmann transport, 3 runs (10 atoms, 8 bands): from 4 s (40 irreducible k-points) to 5 s (228 irreducible k-points) on 4 vCPUs (AMD EPYC), summing to 13 s.", "Together these used 18 vCPU-minutes."]}}